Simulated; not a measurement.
{"formula": "HgGa4As4Se", "space_group": "R3m", "property": "Seebeck coefficient against doping and temperature", "of": {"carriers": "electrons"}, "method": {"name": "Boltzmann equation at a constant relaxation time, on HSE06's bands with spin–orbit coupling, as our own script fitted them to its levels and r²SCAN's", "program": "The DFT code and BoltzTraP2 26.3.1", "known_error": "In our tests on 16 doped crystals with gaps under 1 eV in r²SCAN, it missed 66 measured coefficients by 20 μV/K in the median, and nine in ten by under 70. Our checks add no k-points between the lines that a note describes, so a value can occasionally be off by several times what they show, above all where many bands cross near an edge, as in a supercell."}, "notes": ["Each mass is that of one parabolic band with as many electrons and the same conductivity or Seebeck coefficient.", "The values without an axis are for grains of all orientations side by side.", "While one sign of carrier conducts, the coefficient depends on how the relaxation time changes with energy, and not on its length. The second set of values has scattering in proportion to the density of states, which in doped crystals missed measurements by more, nearly always falling short, and sometimes had the wrong sign.", "Doping only moves the Fermi level in the static crystal's bands, which is crude at 10²¹ per cm³. Phonon drag and polarons are left out, and whether the crystal can be so doped or so heated isn't calculated.", "The remaining notes are on the crystal's structure and ground state.", "Without spin–orbit coupling, a narrow gap in r²SCAN+rVV10 of a compound of Sb, Te, Hg or Tl can be too wide as well as too narrow.", "With spin–orbit coupling a gap in r²SCAN+rVV10 is usually too narrow, so it needn't be nearer the real one than the gap without."], "caution": "Some of these results are doubtful; see the notes after them.", "structure": {"cell": {"a": 4.026, "c": 50.365}, "sites": [["Hg", "3a", 0, 0, 0], ["Ga", "3a", 0, 0, 0.1949], ["Ga", "3a", 0, 0, 0.3992], ["Ga", "3a", 0, 0, 0.5925], ["Ga", "3a", 0, 0, 0.7971], ["As", "3a", 0, 0, 0.0503], ["As", "3a", 0, 0, 0.2436], ["As", "3a", 0, 0, 0.4479], ["As", "3a", 0, 0, 0.8457], ["Se", "3a", 0, 0, 0.6402]], "relaxed_in": "r²SCAN+rVV10", "starting_structure": "a calculated one, made by putting other elements into a structure from the Materials Project or the Crystallography Open Database and relaxing it with the learned potential PET-OMat"}, "values": {"net_doping_per_cm3": [1e+18, 1e+19, 1e+20, 1e+21], "seebeck_coefficient_microvolt_per_K": {"300 K": [-150, -45, null, null], "600 K": [-234, -88, null, null], "900 K": [-294, -134, null, null]}, "seebeck_coefficient_with_scattering_by_density_of_states_microvolt_per_K": {"300 K": [-104, -15, null, null], "600 K": [-175, -37, null, null], "900 K": [-224, -62, null, null]}, "seebeck_coefficient_by_axis_microvolt_per_K": {"a": {"300 K": [-149, -44, null, null], "600 K": [-233, -87, null, null], "900 K": [-293, -134, null, null]}, "c": {"300 K": [-151, -46, null, null], "600 K": [-236, -90, null, null], "900 K": [-297, -136, null, null]}}, "conductivity_over_relaxation_time_1e18_per_ohm_m_s": {"300 K": [0.41, 3.2, null, null], "600 K": [0.37, 3.0, null, null], "900 K": [0.33, 2.8, null, null]}, "conductivity_over_relaxation_time_by_axis_1e18_per_ohm_m_s": {"a": {"300 K": [0.41, 3.1, null, null], "600 K": [0.37, 3.0, null, null], "900 K": [0.33, 2.7, null, null]}, "c": {"300 K": [0.42, 3.3, null, null], "600 K": [0.39, 3.2, null, null], "900 K": [0.35, 3.0, null, null]}}, "undoped_seebeck_coefficient_microvolt_per_K": {"600 K": -608, "900 K": -421}, "undoped_seebeck_coefficient_with_scattering_by_density_of_states_microvolt_per_K": {"600 K": -758, "900 K": -498}, "undoped_seebeck_coefficient_by_axis_microvolt_per_K": {"a": {"600 K": -541, "900 K": -375}, "c": {"600 K": -754, "900 K": -518}}, "undoped_conductivity_over_relaxation_time_1e18_per_ohm_m_s": {"600 K": 0.00039, "900 K": 0.014}, "undoped_conductivity_over_relaxation_time_by_axis_1e18_per_ohm_m_s": {"a": {"600 K": 0.0004, "900 K": 0.014}, "c": {"600 K": 0.00037, "900 K": 0.013}}, "undoped_carriers_of_each_sign_per_cm3": {"600 K": 890000000000000.0, "900 K": 3.7e+16}, "fermi_level_above_the_conduction_band_bottom_eV": {"300 K": [0.05, 0.23, null, null], "600 K": [0.01, 0.22, null, null], "900 K": [-0.06, 0.19, null, null]}, "conductivity_mass_in_electron_masses": {"300 K": [0.068, 0.089, null, null], "600 K": [0.075, 0.093, null, null], "900 K": [0.084, 0.1, null, null]}, "seebeck_mass_in_electron_masses": {"300 K": [0.061, 0.07, null, null], "600 K": [0.064, 0.072, null, null], "900 K": [0.07, 0.081, null, null]}, "highest_power_factor_over_relaxation_time_1e10_W_per_m_K2_s": {"300 K": 0.94, "600 K": 3.2, "900 K": 12}, "doping_at_that_power_factor_per_cm3": {"300 K": 1e+18, "600 K": 5e+19, "900 K": 6e+19}, "seebeck_coefficient_at_that_power_factor_microvolt_per_K": {"300 K": -137, "600 K": -57, "900 K": -105}, "with_a_coefficient_of_at_least_100_microvolt_per_K": {"highest_power_factor_over_relaxation_time_1e10_W_per_m_K2_s": {"600 K": 2.6}, "doping_at_that_power_factor_per_cm3": {"600 K": 4e+18}, "seebeck_coefficient_at_that_power_factor_microvolt_per_K": {"600 K": -136}}, "gap_of_these_bands_eV": 0.9}, "ground_state": {"method": "r²SCAN+rVV10", "program": "dft", "energy_above_hull_meV_per_atom": 17, "magnetic_order": "none"}, "notes_on_the_results": {"notes": ["The bands are r²SCAN's, corrected by a fit to HSE06's own levels at 34 k-points. Near the edges the fit misses a point that is left out of it by about 3 meV, on average.", "The bands have a gap of 0.90 eV, against a gap of 0.47 eV in r²SCAN with spin–orbit coupling. HSE06 was made self-consistent on a thin k-mesh, which can widen a narrow gap by about 0.05 eV.", "The sums count the calculated bands' states within 1.2 eV of the band edges, with BoltzTraP2's limit on the Fermi function's argument (fd._FD_XMAX) set to 60. For the second set, our script finds the mean squared velocity at each energy in bins of 0.005 meV, on up to eight randomly shifted k-meshes.", "BoltzTraP2 interpolated the bands from 560 k-points that symmetry leaves distinct, and misses further points near the edges by about 1 meV. The crystal's lattice planes lie up to 16.8 Å apart, so each k-point near a band edge was put on a line of 16 across the zone, at right angles to those planes. As a check, the sums were repeated with lines of half as many, and with a Fourier series that is smoother from one line to the next, each time with other random shifts. That changes the given tables of Seebeck coefficients and conductivities by 1% or less, with a coefficient's size taken as at least 86 μV/K and at most 500.", "The undoped values hang on the gap, and the coefficient above all on the assumption that electrons and holes have the same relaxation time. At 600 and 900 K they hold only for a perfect crystal, since a real one's defects can outnumber so few carriers. At 300 K so few carriers cross the gap that they aren't given.", "A null Seebeck coefficient at one doping is where the Fermi level would lie over 0.5 eV beyond the gap, which wasn't calculated.", "The highest power factor is sought among the dopings of 10¹⁷ to 10²¹ per cm³ that give the coefficient the carriers' own sign, and leave the Fermi level within 0.5 eV of the gap. At 600 and 900 K it is still rising at one of those limits. At 600 K its coefficient is under 100 μV/K in size, so the carriers' own conduction of heat would leave a poor thermoelectric."]}, "run_times": {"this_property": ["r²SCAN single point, 2 runs (10 atoms): 11 s (49 k-points) and 15 s (196 k-points) on 4 vCPUs (AMD EPYC).", "r²SCAN single point with band energies (10 atoms, 121 k-points, bands at 88 k-points): 20 s on 16 vCPUs (AMD EPYC).", "r²SCAN single point with band energies (10 atoms, 121 k-points, bands at 3 k-points): 15 s on 4 vCPUs (AMD EPYC).", "r²SCAN+SOC single point with band energies, 12 runs (10 atoms, 100 k-points): from 18 s (bands at 6 k-points) to 2.5 min (bands at 93 k-points) on 16 vCPUs, summing to 11 min.", "Gaussian-process model of a hybrid's correction to the bands, 3 runs: 1 to 2 s each on 4 vCPUs (AMD EPYC), summing to 5 s.", "HSE06+SOC single point with band energies, 2 runs (10 atoms, 16 k-points, light settings): 4.7 min (bands at 12 k-points) and 5.9 min (bands at 18 k-points) on 16 vCPUs (AMD EPYC).", "BoltzTraP2, band interpolation and Boltzmann transport, 3 runs (10 atoms, 24 bands): from 61 s (296 irreducible k-points) to 66 s (560 irreducible k-points) on 4 vCPUs (AMD EPYC), summing to 3.2 min.", "Together these used 6.1 vCPU-hours."]}}